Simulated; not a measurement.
{"material": "amorphous ZrTiO₄", "nominal_atomic_percent": {"O": 66.67, "Ti": 16.67, "Zr": 16.67}, "how_its_cells_were_made": "The learned potential PET-MAD-S 1.6 cooled 6 melts of about 102 atoms (starting temperature 3600 to 3900 K) at 79 to 85 K/ps, with its pressure corrected to DFT's, to 45% of their starting temperature, and then to 300 K in a few ps. VASP, in r²SCAN+rVV10 without spin, then relaxed each glass's atoms and volume at 0 K. Springs kept the hot anions from pairing. So fast a quench leaves more disorder than a real glass has, and the composition may really crystallise or unmix.", "cell": "Number 4 of 6. One cell's values scatter about the glass's.", "atoms_in_the_cell": {"O": 68, "Ti": 17, "Zr": 17}, "structure": {"method": "A learned potential's quench, last relaxed in r²SCAN+rVV10 by our DFT code.", "cubic_cell_side_angstrom": 10.743, "positions_angstrom": {"O": [[1.37, 1.26, 8.55], [4.86, 5.87, 1.67], [9.95, 6.37, 5.59], [5.7, 3.7, 2.25], [6.29, 8.63, 1.57], [3.25, 7.71, 5.4], [3.16, 0.17, 10.68], [6.21, 10.59, 4.79], [3.59, 4.7, 5.03], [7.01, 1.59, 3.15], [6.33, 0.9, 9.44], [1.61, 9.74, 2.48], [4.68, 0.11, 2.79], [5.84, 3.05, 5.05], [0.83, 4.58, 4.18], [2.78, 7.47, 8.19], [1.93, 3.92, 10.02], [0.55, 6.15, 0.73], [7.13, 3.35, 10.56], [1.8, 9.61, 7.52], [6.01, 2.81, 7.57], [0.07, 3.79, 1.5], [1.49, 7.07, 2.91], [9.16, 5.51, 9.5], [7.57, 6.53, 1.29], [3.77, 1.95, 8.12], [7.31, 5.12, 4.89], [0.87, 1.16, 0.7], [2.3, 2.73, 5.94], [7.55, 8.4, 8.67], [10.09, 8.69, 2.87], [8.54, 6.89, 3.43], [2.63, 4.51, 2.36], [4.87, 8.6, 9.77], [7.77, 9.46, 3.3], [6.15, 6.26, 9.88], [1.62, 6.12, 6.55], [9.65, 0.89, 3.3], [4.26, 10.17, 7.97], [9.18, 0.01, 10.51], [9.34, 9.87, 5.29], [1.26, 1.7, 3.21], [0.69, 8.51, 5.08], [8.21, 4.19, 2.59], [5.97, 7.13, 4.22], [8.43, 2.82, 8.01], [2.51, 10.32, 4.77], [7.06, 5.25, 7.32], [3.67, 2.23, 3.63], [0.84, 9.42, 10.17], [4.32, 4.97, 7.67], [3.93, 8.31, 2.75], [10.2, 2.47, 9.68], [8.11, 1.44, 5.74], [6.67, 10.22, 7.28], [5.35, 7.42, 6.98], [9.7, 3.52, 5.82], [9.55, 0.41, 8.16], [4.5, 3.86, 10.23], [9.38, 8.14, 0.49], [10.24, 8.25, 7.63], [8.82, 1.97, 1.12], [4.47, 1.18, 5.95], [0.31, 4.2, 7.82], [3.38, 2.38, 1.13], [0.53, 0.91, 5.99], [2.71, 8.0, 0.36], [7.99, 7.93, 5.94]], "Ti": [[5.29, 1.42, 4.2], [3.47, 6.47, 6.89], [2.5, 8.39, 3.94], [2.46, 3.54, 4.22], [9.5, 7.92, 4.64], [10.57, 2.02, 1.94], [0.17, 4.96, 6.0], [4.21, 4.08, 1.28], [5.74, 8.78, 8.15], [7.39, 2.9, 1.8], [0.03, 0.32, 9.88], [5.52, 0.92, 7.87], [8.34, 8.18, 2.06], [8.06, 0.44, 4.25], [6.8, 6.56, 5.93], [1.1, 8.02, 6.9], [1.03, 5.3, 2.36]], "Zr": [[0.05, 4.4, 10.04], [10.36, 2.28, 7.42], [0.42, 10.6, 4.27], [8.2, 1.74, 9.79], [2.82, 2.19, 9.89], [4.28, 3.32, 6.44], [6.73, 5.6, 2.93], [2.86, 0.71, 2.14], [2.85, 9.32, 9.45], [7.61, 3.43, 6.16], [4.67, 7.63, 0.83], [8.09, 6.96, 10.07], [5.72, 9.13, 3.49], [6.08, 4.47, 9.07], [2.52, 0.62, 6.65], [0.7, 8.21, 1.19], [8.68, 9.57, 7.27]]}}, "density": {"method": "The volume that VASP's r²SCAN+rVV10 gave after the learned potential's quench.", "known_error": "It was 4% from the measured density (root mean square) in 45 oxide glasses and dense films.", "g_per_cm3": 4.62}, "thermal_conductivity": {"method": "Calculated by the harmonic theory of Allen and Feldman, in r²SCAN+rVV10 without spin, by our plane-wave PAW DFT code. That relaxed the cell's atoms again at its volume, to 0.003 eV/Å, and found its force constants by perturbation theory, at 500 eV and Γ. They were interpolated to 4×4×4 wavevectors, with the long-ranged forces of the Born charges. A mode's diffusivity sums its couplings to the others by the heat flux, and we gave that sum's delta function a Gaussian's standard deviation of 1.2 meV, which is four spacings of the lower half of the modes. The modes have Bose–Einstein statistics, and the structure is frozen at every temperature. Anharmonicity, the long free paths of sound waves, any electrons' heat and a film's interfaces are left out.", "known_error": "It usually reads low, and it failed its check on films. For about 55 bulk oxide glasses at room temperature, it gave a median 0.8 of the measured value, and 0.65 to 1.1 for eight in ten. About a quarter of those were measured as diffusivities, which we multiplied by our own heat capacities. For 19 oxide and nitride films the median was 0.8 too, but that range was 0.5 to 1.6, and it predicted the changes between one laboratory's films no better than assuming none. In–Zn and In–Ga–Zn oxides read 0.45 to 0.75, and no oxide of Hf or Zr could be checked. Other temperatures are nearly unchecked, and the cold values can be much lower still, as Si₃N₄'s was at 100 K.", "at_300_k_w_per_m_k": 1.08, "along_x_y_and_z_at_300_k_w_per_m_k": [1.11, 1.12, 1.01], "by_temperature_w_per_m_k": {"100 K": 0.484, "150 K": 0.709, "200 K": 0.874, "250 K": 0.992, "300 K": 1.08, "400 K": 1.18, "500 K": 1.24, "600 K": 1.28}}, "dielectric_response": {"method": "Perturbation theory in r²SCAN+rVV10 by our DFT code, on a shifted 2×2×2 mesh, with the ions' part from the harmonic modes at Γ. One soft mode can dominate that part in a cell.", "known_error": "These weren't themselves checked against measurements. In 356 oxide cells both constants were a median 2% above those of a method in VASP, whose static constant erred by about 25% against measured oxides. That one was 1.6 to 1.8 times too high for five of nine films with much La or Zr, and only 0.4 to 0.6 of the four highest measured constants, those of Nb₂O₅, SrTa₂O₆, LaLuO₃ and a bismuth borate.", "electronic_dielectric_constant": 5.0, "static_dielectric_constant": 24.2, "mean_born_charges_e": {"O": -2.59, "Ti": 4.98, "Zr": 5.37}}, "run_times": ["r²SCAN+rVV10 relaxation, perturbation theory with a field and Allen–Feldman sums in our DFT code (102 atoms): 560 s on 16 vCPUs (AMD EPYC)."]}